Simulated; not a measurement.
{"formula": "Hf4Cu2Zn5", "space_group": "P2/m", "property": "plasma frequency and Fermi velocity", "method": {"name": "r²SCAN", "program": "The DFT code and BoltzTraP2 26.3.1", "known_error": "In our tests on 28 metals, its plasma frequencies missed the measured ones by 13% in the median and were mostly too high, most of all in the magnets Fe and FeSn, at 1.7 and 2.6 times the measured."}, "notes": ["BoltzTraP2 interpolated the bands from 2205 irreducible k-points. The sums over the Fermi surface are at 300 K, without spin–orbit coupling. The plasma frequency is Drude's, unscreened. All electrons are taken to have one mean free path λ, which isn't calculated. Correlations that make electrons heavier are left out."], "structure": {"cell": {"a": 6.687, "b": 3.214, "c": 8.624, "beta": 93.81}, "sites": [["Hf", "2m", 0.2414, 0, 0.5589], ["Hf", "2m", 0.3303, 0, 0.1232], ["Cu", "2n", 0.4342, 0.5, 0.3634], ["Zn", "1b", 0, 0.5, 0], ["Zn", "2n", 0.0568, 0.5, 0.3032], ["Zn", "2n", 0.3086, 0.5, 0.8404]], "relaxed_in": "r²SCAN", "starting_structure": "a calculated one from the Alexandria database"}, "values": {"plasma_frequency_eV": 3.25, "rms_fermi_velocity_1e5_m_per_s": 3.26, "resistivity_times_mean_free_path_1e-16_ohm_m2": 16.6, "lowest_plasma_frequency_eV": 2.37, "highest_plasma_frequency_eV": 4.21, "resistivity_times_mean_free_path_along_best_axis_1e-16_ohm_m2": 10.7, "resistivity_times_mean_free_path_along_worst_axis_1e-16_ohm_m2": 28.0}, "ground_state": {"method": "r²SCAN", "program": "dft", "energy_above_hull_meV_per_atom": 121, "magnetic_order": "none"}, "notes_on_the_results": {"notes": ["The plasma frequency is 4.21 eV along b, 2.90 at 20° from a and 2.37 at 20° from the normal to the ab plane, with a root mean square of 3.25. On their own k-mesh, these sums have 0.64 states per eV and atom at the Fermi level.", "The resistivity times λ is 10.7 × 10⁻¹⁶ Ω m² along b, 19.5 at 20° from a and 28.0 at 15° from [101], with a harmonic mean of 16.6."]}, "run_times": {"this_property": ["r²SCAN single point with band energies, 8 runs (11 atoms, 240 k-points): from 14 s (bands at 308 k-points) to 60 s (bands at 1,102 k-points) on 16 vCPUs, summing to 5.0 min.", "BoltzTraP2, band interpolation and Boltzmann transport, 4 runs (11 atoms, 8 bands): from 3 s (116 irreducible k-points) to 22 s (2,205 irreducible k-points) on 4 vCPUs (Intel Xeon), summing to 34 s.", "Together these used 83 vCPU-minutes."]}}